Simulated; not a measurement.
{"material": "amorphous Si₅₇Al₂₃B₁₂Ba₈ oxynitride with 48% N", "nominal_atomic_percent": {"Al": 9.55, "B": 4.98, "Ba": 3.32, "N": 28.06, "O": 30.4, "Si": 23.68}, "how_its_cells_were_made": "The learned potential PET-MAD-S 1.6 cooled 6 melts of about 103 atoms (starting temperature 4000 to 4400 K) at 110 to 120 K/ps, with its pressure corrected to DFT's, to 45% of their starting temperature, and then to 300 K in a few ps. VASP, in r²SCAN+rVV10 without spin, then relaxed each glass's atoms and volume at 0 K. Springs kept the hot anions from pairing. So fast a quench leaves more disorder than a real glass has, and the composition may really crystallise or unmix.", "caution": "Some of these results are doubtful; see the notes after them.", "cell": "Number 3 of 6. One cell's values scatter about the glass's.", "atoms_in_the_cell": {"Al": 10, "B": 5, "Ba": 3, "N": 29, "O": 32, "Si": 25}, "structure": {"method": "A learned potential's quench, last relaxed in r²SCAN+rVV10 by our DFT code.", "cubic_cell_side_angstrom": 10.889, "positions_angstrom": {"Al": [[1.49, 6.6, 8.49], [1.23, 3.8, 0.28], [9.29, 5.58, 8.79], [8.54, 10.87, 4.52], [6.6, 5.95, 8.26], [0.64, 8.24, 0.48], [2.92, 10.35, 6.81], [5.34, 4.18, 4.24], [7.03, 5.2, 2.23], [8.26, 2.63, 3.21]], "B": [[1.36, 4.01, 8.52], [3.45, 5.38, 3.71], [2.35, 10.39, 0.02], [2.48, 9.98, 4.56], [10.81, 4.19, 6.86]], "Ba": [[2.33, 2.44, 3.72], [5.56, 9.65, 10.11], [6.72, 2.95, 9.86]], "N": [[2.59, 4.14, 7.73], [9.93, 10.02, 8.99], [10.55, 7.18, 5.32], [5.73, 1.34, 7.44], [9.36, 3.15, 1.86], [4.59, 8.77, 1.97], [5.04, 7.94, 5.55], [0.2, 4.99, 8.15], [0.53, 8.26, 7.9], [2.63, 9.67, 3.2], [3.39, 0.02, 0.62], [8.13, 5.37, 7.45], [7.43, 0.39, 9.33], [8.56, 5.86, 1.45], [7.46, 3.06, 6.1], [9.35, 7.27, 9.79], [3.15, 6.85, 3.83], [6.24, 5.44, 5.38], [2.27, 6.67, 6.58], [1.34, 9.72, 10.32], [5.15, 2.4, 4.65], [2.08, 7.63, 1.36], [0.69, 4.56, 5.66], [4.08, 4.54, 2.72], [2.23, 8.9, 5.58], [4.39, 6.48, 0.64], [9.24, 1.7, 4.5], [3.42, 4.67, 4.98], [6.14, 6.69, 2.95]], "O": [[1.35, 3.21, 9.56], [7.56, 5.59, 9.85], [8.34, 9.93, 3.06], [10.75, 5.29, 3.06], [9.51, 9.68, 5.38], [5.29, 4.8, 8.24], [3.1, 6.09, 9.3], [2.81, 0.26, 5.21], [4.63, 0.56, 2.89], [4.17, 9.45, 7.61], [4.16, 3.87, 10.33], [1.64, 10.85, 7.84], [2.47, 4.95, 0.75], [6.73, 9.73, 7.13], [6.02, 4.42, 1.01], [6.71, 0.5, 4.88], [1.19, 6.95, 10.2], [10.28, 8.69, 1.57], [10.73, 4.84, 0.35], [9.02, 4.97, 4.94], [6.83, 7.68, 0.49], [8.48, 10.13, 0.45], [10.03, 3.08, 6.95], [7.08, 3.97, 3.42], [7.01, 1.55, 2.52], [9.71, 1.46, 10.56], [8.82, 8.03, 7.26], [7.72, 7.69, 4.96], [5.9, 7.56, 8.19], [8.5, 0.82, 6.92], [0.96, 2.38, 1.25], [10.27, 0.44, 1.97]], "Si": [[0.97, 7.85, 6.21], [7.69, 4.76, 5.95], [6.29, 6.95, 4.63], [5.51, 8.66, 7.06], [8.14, 6.72, 0.06], [0.73, 9.91, 8.75], [5.53, 7.41, 1.56], [9.67, 8.39, 8.56], [9.34, 9.97, 1.83], [6.12, 1.99, 5.98], [3.84, 4.64, 8.9], [2.33, 4.94, 6.19], [9.85, 4.8, 1.7], [3.03, 8.06, 2.61], [4.4, 4.77, 0.99], [8.91, 0.11, 10.02], [5.9, 1.24, 3.62], [3.38, 7.5, 5.41], [10.5, 5.53, 4.66], [8.93, 2.17, 6.08], [3.86, 10.3, 2.12], [9.09, 8.17, 5.64], [7.09, 0.36, 7.7], [10.28, 1.87, 1.19], [2.66, 6.53, 0.21]]}}, "density": {"method": "The volume that VASP's r²SCAN+rVV10 gave after the learned potential's quench.", "known_error": "It was 4% from the measured density (root mean square) in 45 oxide glasses and dense films.", "g_per_cm3": 3.03}, "thermal_conductivity": {"method": "Calculated by the harmonic theory of Allen and Feldman, in r²SCAN+rVV10 without spin, by our plane-wave PAW DFT code. That relaxed the cell's atoms again at its volume, to 0.003 eV/Å, and found its force constants by perturbation theory, at 500 eV and Γ. They were interpolated to 4×4×4 wavevectors, with the long-ranged forces of the Born charges. A mode's diffusivity sums its couplings to the others by the heat flux, and we gave that sum's delta function a Gaussian's standard deviation of 1.6 meV, which is four spacings of the lower half of the modes. The modes have Bose–Einstein statistics, and the structure is frozen at every temperature. Anharmonicity, the long free paths of sound waves, any electrons' heat and a film's interfaces are left out.", "known_error": "It usually reads low, and it failed its check on films. For about 55 bulk oxide glasses at room temperature, it gave a median 0.8 of the measured value, and 0.65 to 1.1 for eight in ten. About a quarter of those were measured as diffusivities, which we multiplied by our own heat capacities. For 19 oxide and nitride films the median was 0.8 too, but that range was 0.5 to 1.6, and it predicted the changes between one laboratory's films no better than assuming none. In–Zn and In–Ga–Zn oxides read 0.45 to 0.75, and no oxide of Hf or Zr could be checked. Other temperatures are nearly unchecked, and the cold values can be much lower still, as Si₃N₄'s was at 100 K.", "at_300_k_w_per_m_k": 0.933, "along_x_y_and_z_at_300_k_w_per_m_k": [0.927, 0.827, 1.04], "by_temperature_w_per_m_k": {"100 K": 0.383, "150 K": 0.583, "200 K": 0.734, "250 K": 0.847, "300 K": 0.933, "400 K": 1.05, "500 K": 1.12, "600 K": 1.16}}, "dielectric_response": {"method": "Perturbation theory in r²SCAN+rVV10 by our DFT code, on a shifted 2×2×2 mesh, with the ions' part from the harmonic modes at Γ. One soft mode can dominate that part in a cell.", "known_error": "These weren't themselves checked against measurements. In 356 oxide cells both constants were a median 2% above those of a method in VASP, whose static constant erred by about 25% against measured oxides. That one was 1.6 to 1.8 times too high for five of nine films with much La or Zr, and only 0.4 to 0.6 of the four highest measured constants, those of Nb₂O₅, SrTa₂O₆, LaLuO₃ and a bismuth borate.", "electronic_dielectric_constant": 3.15, "static_dielectric_constant": 7.56, "mean_born_charges_e": {"Al": 2.71, "B": 1.86, "Ba": 2.73, "N": -2.2, "O": -1.87, "Si": 3.16}}, "notes_on_the_results": {"caution": ["In this cell, as last relaxed in r²SCAN+rVV10 by our DFT code, boron has only two neighbours within 2 Å at 1 of 5 sites. The learned potential's fast quench often leaves such atoms, which a real glass needn't have. In r²SCAN+rVV10, cells with them typically have a harmonic mode at 1,800 to 2,100 cm⁻¹, which cells without them lack."]}, "run_times": ["r²SCAN+rVV10 relaxation, perturbation theory with a field and Allen–Feldman sums in our DFT code (104 atoms): 432 s on 16 vCPUs (AMD EPYC)."]}